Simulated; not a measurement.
{"formula": "BiSbTe3", "space_group": "R3m", "property": "surface energy and band edges", "of": {"face": "(0 0 0 1)", "terminations": ["Te, with Sb at 1.66 Å beneath it as cut", "Te, with Bi at 1.75 Å beneath it as cut"]}, "method": {"name": "r²SCAN+rVV10 on a slab, with HSE06 for the band edges that are marked so", "program": "dft", "known_error": "In our tests on ten faces, ionisation energies were on average 0.4 eV off in HSE06 and 0.8 in r²SCAN, and up to 1.1 and 1.7 too low (MgO), and seven faces' affinities 0.3 and 0.4 eV off on average, and up to 0.9 and 1.2; the surface energy is untested."}, "notes": ["Layers, chains or molecules can stay where the learned potential left them, with forces under the limit, so the outer atoms' moves are unsure.", "The cut breaks no bond between nearest neighbours.", "The slab's two sides differ, so its energy and stress are their means, and any pair of numbers is in the order of the terminations.", "The slab is bare and stoichiometric. A learned potential (PET-OMat) chose its cut and starting positions, from which r²SCAN+rVV10 relaxed it, with its middle held. A reconstruction may have been missed.", "The remaining notes are on the crystal's structure and ground state.", "Without spin–orbit coupling, the gap in r²SCAN+rVV10 of a compound of Pb, Bi or Po can be far wider than the real one, as it is in PbTe and Bi₂Te₃.", "With spin–orbit coupling a gap in r²SCAN+rVV10 is usually too narrow, so it needn't be nearer the real one than the gap without."], "caution": "Some of these results are doubtful; see the notes after them.", "values": {"mean_surface_energy_J_per_m2": 0.16, "cleavage_energy_meV_per_A2": 20.3, "ionisation_energy_eV": [4.83, 5.02], "electron_affinity_eV": [4.34, 4.53], "ionisation_energy_hse06_eV": [4.92, 5.12], "electron_affinity_hse06_eV": [4.28, 4.48], "mean_tensile_surface_stress_averaged_over_directions_N_per_m": 0.2, "outer_atoms_move_out_from_slab_middle_A": [{"Te": -0.01}, {"Te": -0.01}]}, "structure": {"cell": {"a": 4.338, "c": 31.251}, "sites": [["Bi", "3a", 0, 0, 0], ["Sb", "3a", 0, 0, 0.2046], ["Te", "3a", 0, 0, 0.3893], ["Te", "3a", 0, 0, 0.6006], ["Te", "3a", 0, 0, 0.8181]], "relaxed_in": "r²SCAN+rVV10", "starting_structure": "a calculated one from the Materials Project", "slab": {"atoms": 15, "thickness_A": 31.3, "surface_cell": {"a": 4.34, "b": 4.34, "gamma": 120.0}}}, "ground_state": {"method": "r²SCAN+rVV10", "program": "dft", "energy_above_hull_meV_per_atom": 2, "magnetic_order": "none"}, "notes_on_the_results": {"notes": ["The values leave out spin–orbit coupling, which takes the crystal's gap from 0.49 to 0.00 eV, and can move both band edges. If it inverts the bands, the real face may have states that cross the gap."]}, "run_times": {"this_property": ["The learned potential PET-OMat, first guess at the structure, which DFT may not use (5 atoms): 8 s on 4 vCPUs (Intel Xeon).", "The learned potential PET-OMat, screening and relaxations of candidate slabs (at most 128 atoms, 14 faces): 2.2 min on 16 vCPUs (Intel Xeon).", "r²SCAN+rVV10 single point, 5 runs: from 8 s (10 atoms, 49 k-points, cell with vacuum) to 33 s (15 atoms, 49 k-points, cell with vacuum) on 4 vCPUs, summing to 91 s.", "r²SCAN+rVV10 relaxation in a fixed cell, 2 runs (36 k-points, cell with vacuum, 4 steps): 8 s (10 atoms) and 11 s (15 atoms) on 16 vCPUs (Intel Xeon).", "r²SCAN+rVV10 single point with band energies (15 atoms, 49 k-points, bands at 16 k-points, cell with vacuum): 13 s on 16 vCPUs (AMD EPYC).", "r²SCAN+rVV10 single point with band energies, 2 runs (5 atoms, bands at 1 k-point): 5 s (100 k-points) and 5 s (121 k-points) on 4 vCPUs (AMD EPYC).", "HSE06 single point with band energies (5 atoms, 100 k-points, bands at 9 k-points): 23 s on 16 vCPUs (AMD EPYC).", "HSE06 single point (10 atoms, 16 k-points, cell with vacuum): 49 s on 16 vCPUs (AMD EPYC).", "Together these used 71 vCPU-minutes."]}}